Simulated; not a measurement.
{"formula": "Cs2VI4Br2", "space_group": "P-1", "property": "relaxed structure and formation energy", "method": {"name": "r²SCAN+U+rVV10 (U = 1 eV on V)", "program": "dft", "known_error": "On oxides and halides with a U in our tests, it missed measured formation enthalpies by 0.03 eV per atom and volumes by 2% on average. Its competing phases and elements may have used any of our builds. Put on one zero, their energies agreed within 0.13 meV per atom in nine of ten, but about one magnetic run in fifty ended in another state."}, "notes": ["A learned potential took the relaxation's first steps, and DFT finished it. No distortion of lower symmetry was looked for, except any that an order of spins or orbitals brings, so the crystal may be unstable against one.", "The values with spin–orbit coupling rest on a further run, with no atom moved and the spins started along c. All the others leave it out.", "The hull is built from a list of measured and predicted phases of these elements, in the same method. Most of those were relaxed by a learned potential and then loosely by DFT, which in a few left the potential's cell as it was.", "The energies of the metals with a U, and of O₂, F₂ and Cl₂, each have a shift that is fitted to measured formation enthalpies.", "A label such as I1 counts that element's sites, in the structure's order.", "The crystal's structure is within 0.1 Å of space group C2/m.", "The formation energy is relative to bcc Cs, V's fitted energy, solid I₂ and solid Br₂.", "Our list of phases has no other structure of this formula, so none was compared.", "Its two gaps alone don't show whether spin–orbit coupling has inverted the bands.", "In our tests on five chlorides and bromides, the gap in r²SCAN with a U was up to 1.5 eV too narrow.", "With spin–orbit coupling a gap in r²SCAN+U+rVV10 is usually too narrow, unless the bands are inverted, so it needn't be nearer the real one than the gap without.", "r²SCAN+U+rVV10 can choose the wrong magnetic order, or give one to a crystal that really has none.", "A U can give moments to a compound with one d electron that really has none, as it does the metal SrVO₃, and VO₂, whose ions really pair.", "With a U, an order of the d orbitals can distort a crystal far more than it really does."], "caution": "Some of these results are doubtful; see the notes after them.", "structure": {"cell": {"a": 6.573, "b": 7.778, "c": 7.786, "alpha": 61.94, "beta": 82.18, "gamma": 81.99}, "sites": [["Cs", "2i", 0.226, 0.6516, 0.6475], ["V", "1a", 0, 0, 0], ["I", "2i", 0.2535, 0.1421, 0.6558], ["I", "2i", 0.2525, 0.6525, 0.1409], ["Br", "2i", 0.2083, 0.1309, 0.1366]], "relaxed_in": "r²SCAN+U+rVV10 (U = 1 eV on V)", "before_relaxation": {"source": "a calculated one from the Alexandria database", "space_group": "C2/m", "cell": {"a": 13.868, "b": 8.144, "c": 6.872, "beta": 97.38}, "sites": [["Cs", "4i", 0.345, 0, 0.225], ["V", "2a", 0, 0, 0], ["I", "8j", 0.094, 0.2402, 0.2405], ["Br", "4i", 0.134, 0, 0.8003]]}}, "values": {"formation_energy_eV_per_atom": -1.15, "energy_above_hull_meV_per_atom": 97, "band_gap_eV": 0.2, "gap_is_direct": false, "least_direct_gap_eV": 0.32, "density_g_per_cm3": 4.71, "volume_Å3_per_atom": 38.52, "magnetic_order": "ferromagnetic", "kind_of_order_is_decided_in_this_method": false, "net_moment_μB_per_formula_unit": 1.0, "formation_energy_with_spin_orbit_eV_per_atom": -1.144, "band_gap_with_spin_orbit_eV": 0.09, "dimensions_of_bonding": 3, "is_polar": false, "nearest_neighbours_Å": {"V–Br": 2.42, "V–I": 2.77, "Cs–Br": 3.72}, "neighbours": {"Cs": "3 Br (1 at 3.72, 1 at 3.97 and 1 at 4.05 Å) and 8 I at 3.87 to 3.96 Å", "V": "2 Br at 2.42 Å (180° apart) and 4 I (2 at 2.77 and 2 at 2.78 Å) [VBr₂I₄ octahedron]", "I1": "1 V at 2.77 Å and 4 Cs at 3.87 to 3.95 Å", "I2": "1 V at 2.78 Å and 4 Cs at 3.87 to 3.96 Å", "Br": "1 V at 2.42 Å and 3 Cs (1 at 3.72, 1 at 3.97 and 1 at 4.05 Å)"}, "lowest_mixture_of_other_formulas": [{"formula": "CsI3", "space_group": "Pnma", "share_of_atoms": 0.37, "formation_energy_eV_per_atom": -0.954, "structure_is_from": "the Materials Project"}, {"formula": "CsVBr3", "space_group": "P6_3/mmc", "share_of_atoms": 0.37, "formation_energy_eV_per_atom": -1.617, "structure_is_from": "the Materials Project"}, {"formula": "Cs3V2I9", "space_group": "P6_3/mmc", "share_of_atoms": 0.259, "formation_energy_eV_per_atom": -1.138, "structure_is_by_analogy": true}], "energy_above_that_mixture_meV_per_atom": 97}, "notes_on_the_results": {"notes": ["The crystal's relaxation began in space group C2/m with 9 atoms in the primitive cell, and didn't keep that symmetry.", "The magnetic order is undecided, since the lowest states are too close to rank with confidence.", "Occupations of the d shells' natural orbitals, out of 1 for each spin, with U = 1 eV on V: V, majority 0.99, 0.50, 0.46, 0.25, 0.24 and minority 0.36, 0.34, 0.14 × 2, 0.08.", "The electrons with a U may settle in several states, and this is the lowest that a search found in this cell. The orbitals with a U have less symmetry than the starting structure, and the atoms were free to follow.", "The band gap is indirect, from a point near k = (−0.33, 0.2, 0.2) to the zone-boundary point k = (0, 0, 0.5). Both edges of the gap belong to the majority spin. The least direct gap within one spin lies at the zone-boundary point k = (0.5, 0, 0). Here k is in the reciprocal axes of the conventional cell."]}, "run_times": {"relaxation_and_ground_state": ["The learned potential PET-OMat, first guess at the structure, which DFT may not use (9 atoms): 9 s on 4 vCPUs (AMD EPYC).", "r²SCAN+U+rVV10 single point, 13 runs (9 atoms): from 13 s (3×3×3 k-mesh, spin-polarised, light settings) to 92 s (30 k-points, spin-polarised) on 4 vCPUs, summing to 8.5 min.", "r²SCAN+U+rVV10 single point, 19 runs (spin-polarised): from 11 s (9 atoms, 36 k-points) to 48 s (9 atoms, 192 k-points) on 16 vCPUs, summing to 7.2 min.", "r²SCAN+U+rVV10 search for the lowest filling of the orbitals, 3 runs (9 atoms, spin-polarised, light settings): from 32 s to 15 min (both of those: 8 k-points) on 4 vCPUs, summing to 28 min.", "r²SCAN+U+rVV10 relaxation, 5 runs (spin-polarised): from 16 s (9 atoms, 60 k-points, 2 steps) to 90 s (9 atoms, 50 k-points, 10 steps) on 16 vCPUs, summing to 4.3 min.", "r²SCAN+U+rVV10 single point with band energies, 4 runs (9 atoms, spin-polarised): from 19 s (36 k-points, bands at 16 k-points) to 49 s (120 k-points, bands at 60 k-points) on 16 vCPUs, summing to 2.0 min.", "r²SCAN+U+rVV10+SOC single point with band energies, 2 runs (9 atoms, 36 k-points): 53 s (with a search for the band edges over many further k-points) and 69 s (bands at 16 k-points) on 16 vCPUs (Intel Xeon).", "Together these used 6.5 vCPU-hours."]}}